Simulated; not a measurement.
{"property": "formation energy and charge levels of a defect in a 2D semiconductor or insulator", "host": "monolayer WSe₂ (2H)", "formula": "WSe2", "defect": "an interstitial of Mn inside the layer", "symbol": "Mn_i", "series": ["Interstitials in monolayer WSe₂, with what is put in changing", "Monolayers with Mn as an interstitial, with the host changing"], "method": "Plane-wave PAW DFT in our DFT code, on a free-standing monolayer that repeats only in its plane, with no symmetry and no vibrations. r²SCAN+rVV10 made 148 rough relaxations in a cell of 48 sites at one k-point, from different sites, remade bonds, random moves and net spins, and from the lowest neutral shapes among 120 relaxations in the learned potential PET-MAD and in another. r²SCAN+rVV10 relaxed the lowest few at each charge in the main cell of 108 sites at Γ, and HSE06, which has no dispersion here, relaxed the lowest few of those, and each charge's shape at the next. r²SCAN+rVV10 also tried HSE06's lowest. rev-vdW-DF2 relaxed only r²SCAN+rVV10's lowest, or failing that HSE06's. Each of these three functionals has its own lattice, which is held. Forces were brought under 0.025 eV/Å. The charges from −2 to +2 were tried. The screened hybrid is a single point on HSE06's structure. It is r²SCAN with a share of exact exchange that follows the sheet's calculated screening, from 6% at short range to 100% at long range. Spin–orbit coupling is only in the values that name it, which are single points with any moment along the normal. Each listed charge's lowest state in the main cell was tested by our DFT code's search for lower electronic states. A charged cell is corrected to a lone defect by our own form of the dielectric-slab correction (after Komsa and others, Phys. Rev. X 4, 031044), with r²SCAN+rVV10's static polarisabilities and the far atoms' potentials.", "lab_check_and_known_error": "This kind missed its lab check for levels, sites and ionisation energies, and passed it for the type of doping. The levels were measured by tunnelling in Mo and W dichalcogenides on substrates, while these sheets are free, and are themselves uncertain by 0.1 to 0.35 eV. With spin–orbit shifts added, HSE06's one-electron levels missed 21 measured depths by 0.30 eV on average (14% of the gap, against a mark of 10%), mostly by being shallower, and ordered 87% of clearly different pairs rightly. Its charge transition levels missed 12 by 0.29 eV (15%), the screened hybrid's by 0.27 (14%), and both ordered only 55% rightly. HSE06 had the measured type of doping in 24 of 26 cases, and the site, shape or spin in 10 of 14, some of them measured on thicker crystals, and two hosts' ionisation energies missed by 3% on average. Before doubtful measurements were set aside those were 25 of 29, 10 of 15 and, for three hosts, 6%. No formation energy was checked against a measurement. In r²SCAN+rVV10, and mostly in Mo and W dichalcogenides, a cell about twice as large moved formation energies and levels by 0.02 eV on average (under 1% of the mean energy or gap), though a shallow carrier's can move by 0.2. In that functional VASP repeated 49 formation energies to 0.02 eV on average (0.7% of their mean size), and 99 levels to under 0.01 eV (0.3% of the gap). In 59 cases from across this kind, a search with three times the starts found an HSE06 state that was over 0.1 eV lower (4% of a typical gap) at 10 of 195 charges, by up to 0.85 eV, though at none in a Mo or W dichalcogenide.", "definitions": "A defect counts as named while its guests stay near their sites and no other atom leaves its own by most of a bond. Other defects of the same atoms, such as swaps, weren't searched in full. Charge transition levels are thermodynamic, between the lowest shapes and spins found at each charge, and include the weakly screened energy of charging a sheet in vacuum. Of the band gaps, only the screened hybrid's and G₀W₀'s have that energy too, so a level just beyond another method's edge (a negative depth) can be inside a free sheet's gap. The screened hybrid's depths can be a few tenths of an eV too large, as its gap is mostly wider than G₀W₀'s and lacks spin–orbit coupling. A substrate or a dielectric would narrow the gap, and make donors and acceptors shallower. A carrier spreads over the cell if its mean weight on the outer half of the atoms is over 60% of that on all. A charge that is only such a carrier isn't counted, and a method that doesn't hold a charge has no value for its levels. A defect that is positive at mid-gap acts as a donor, and one that is negative as an acceptor, while a neutral one may still be a deep trap. There two charges are given where a level lies within 0.1 eV, and a neutral defect's spread carrier counts as given up. The screening length is 2π times the in-plane polarisability. One-electron levels are Kohn–Sham eigenvalues above that method's valence band, aligned by the far atoms with no charge correction. They're among the ten bands on either side of the last filled one, less those that spread over the cell. Without spin or spin–orbit coupling each holds two electrons. HSE06's solid reservoirs have r²SCAN+rVV10's cells, which are scaled to its own minimum unless they hold layers, chains or molecules. In a limit that is rich in one of the host's elements, the monolayer sets the other's, and no further compound is considered. A method in which the monolayer is unstable against its elements has no such limits. Heights count from the bent sheet, and nearest atoms are in Å from the defect's middle, with z along the normal. Moments are Hirshfeld's. A small v is a vacancy.", "notes": ["The functionals differ over magnetic metals, and HSE06 suits them least, so formation energies from metallic Mn are less sure, though the levels don't rest on that. In HSE06, r²SCAN+rVV10 and rev-vdW-DF2 that metal has 4.0, 2.8 and 0.5 μB, and a cohesion of 2.3, 3.3 and 4.0 eV an atom.", "In HSE06 and r²SCAN+rVV10 neutral Mn_i is metastable, since the same atoms are lower as another defect, which is described at the end. No barrier between them was calculated, and no other neutral value is of that form.", "Mn_i(0) is counted, in r²SCAN+rVV10 and the runs that start from it, with another shape. There: One Mn lies 0.22 Å from the sheet's middle plane, in a hollow, with 3 W at 2.31 Å and 6 Se at 2.44 (×3) and 2.61 (×3) Å.", "Mn_i(-1) has opposed moments in HSE06, which favours them, so it may be a broken-symmetry stand-in for the true spin state. Its largest moment is 3.1 μB there, and 2.5 in r²SCAN+rVV10.", "In HSE06 the level to the charge +2 lies well inside the valence band, and isn't listed.", "In HSE06 the level to the charge -2 lies well inside the conduction band, and isn't listed."], "host_values": {"lattice_constants_Å": {"HSE06": [3.287], "r²SCAN+rVV10": [3.299], "rev-vdW-DF2": [3.304]}, "bonds_in_HSE06_Å": {"W–Se": [2.52]}, "band_gap_eV": {"HSE06": 2.08, "screened hybrid": 2.58, "r²SCAN+rVV10": 1.7, "rev-vdW-DF2": 1.6, "r²SCAN+rVV10 with spin–orbit coupling": 1.41, "G₀W₀ from r²SCAN, on HSE06's structure": 2.35}, "valence_band_from_the_vacuum_eV": {"HSE06": -5.47, "screened hybrid": -5.77, "r²SCAN+rVV10": -5.34, "rev-vdW-DF2": -5.31, "r²SCAN+rVV10 with spin–orbit coupling": -5.09}, "static_screening_length_in_r²SCAN+rVV10_Å": 44.1, "formation_energy_eV_per_formula_unit": {"HSE06": -1.94, "r²SCAN+rVV10": -1.62, "rev-vdW-DF2": -1.48}}, "formation_energy_when_neutral_eV": {"caution": "Some of these results are doubtful; see the notes after them.", "from α-Mn": {"HSE06": 3.87, "r²SCAN+rVV10": 3.4, "rev-vdW-DF2": 3.5}, "notes_on_the_results": {"caution": ["At the charge 0, r²SCAN+rVV10 has another shape or spin than HSE06, and rev-vdW-DF2 starts from that. At the charge 0 the same atoms were 1.7 eV lower as another defect, in HSE06, which isn't counted."]}}, "energy_released_as_the_free_neutral_atom_joins_the_sheet_eV": {"HSE06": -1.62, "r²SCAN+rVV10": -0.06, "rev-vdW-DF2": 0.51}, "charge_with_the_Fermi_level_at_mid_gap": {"HSE06": "0", "screened hybrid": "0", "r²SCAN+rVV10": "0", "rev-vdW-DF2": "0"}, "charges_stable_within_the_gap": {"HSE06": [1, 0, -1], "screened hybrid": [1, 0, -1]}, "charge_transition_levels": [{"transition": "(+1/0)", "caution": "Some of these results are doubtful; see the notes after them.", "from_the_vacuum_eV": {"HSE06": -4.94, "screened hybrid": -4.88, "r²SCAN+rVV10": -4.86, "rev-vdW-DF2": -4.84, "r²SCAN+rVV10 with spin–orbit coupling": -4.83}, "above_the_valence_band_eV": {"HSE06": 0.53, "screened hybrid": 0.88, "r²SCAN+rVV10": 0.49, "rev-vdW-DF2": 0.47, "r²SCAN+rVV10 with spin–orbit coupling": 0.26}, "below_the_conduction_band_eV": {"HSE06": 1.55, "screened hybrid": 1.69, "r²SCAN+rVV10": 1.22, "rev-vdW-DF2": 1.12, "r²SCAN+rVV10 with spin–orbit coupling": 1.15}, "notes_on_the_results": {"caution": ["At the charge 0, r²SCAN+rVV10 has another shape or spin than HSE06, and rev-vdW-DF2 starts from that. At the charge +1 the same atoms were 1.1 eV lower as another defect, in r²SCAN+rVV10's rough search, which isn't counted. At the charge 0 the same atoms were 1.7 eV lower as another defect, in HSE06, which isn't counted."]}}, {"transition": "(0/-1)", "caution": "Some of these results are doubtful; see the notes after them.", "from_the_vacuum_eV": {"HSE06": -3.72, "screened hybrid": -3.74, "r²SCAN+rVV10": -3.73, "rev-vdW-DF2": -3.75, "r²SCAN+rVV10 with spin–orbit coupling": -3.71}, "above_the_valence_band_eV": {"HSE06": 1.75, "screened hybrid": 2.02, "r²SCAN+rVV10": 1.62, "rev-vdW-DF2": 1.57, "r²SCAN+rVV10 with spin–orbit coupling": 1.38}, "below_the_conduction_band_eV": {"HSE06": 0.33, "screened hybrid": 0.55, "r²SCAN+rVV10": 0.09, "rev-vdW-DF2": 0.03, "r²SCAN+rVV10 with spin–orbit coupling": 0.03}, "notes_on_the_results": {"caution": ["At the charge 0, r²SCAN+rVV10 has another shape or spin than HSE06, and rev-vdW-DF2 starts from that. At the charge 0 the same atoms were 1.7 eV lower as another defect, in HSE06, which isn't counted."]}}], "agreement_of_the_methods": "HSE06, r²SCAN+rVV10 and rev-vdW-DF2 agree on the sign of the formation energy from the elements, and span 0.47 eV, or 12% of the largest. HSE06, screened hybrid, r²SCAN+rVV10 and rev-vdW-DF2 agree on its charge at mid-gap. From the vacuum, the 4 functionals' (+1/0) levels span 0.10 eV, or 5% of HSE06's gap. From the vacuum, the 4 functionals' (0/-1) levels span 0.03 eV, or 1% of HSE06's gap.", "states": [{"charge": 1, "method": "HSE06", "net_spin_μB": 2, "structure": "One Mn lies in the sheet's middle plane, in a hollow, with 3 W at 2.31 Å and 6 Se at 2.51 Å.", "largest_moments_μB": ["Mn 2.70", "W -0.26", "W -0.26", "W -0.26"], "Bader_charges_e": ["Mn +0.57"], "one_electron_levels_in_the_gap_eV": {"HSE06": ["1.08: up, empty, 57% on W, 34% on Se, 10% on Mn", "1.83 (×2): up, empty, 68% on W, 26% on Se, 6% on Mn", "1.88: down, empty, 53% on W, 32% on Se, 15% on Mn"], "r²SCAN+rVV10 with spin–orbit coupling": ["0.60: empty", "1.02: empty", "1.19: empty", "1.25: empty", "1.41: empty"]}, "charge_correction_eV": 0.75, "nearest_atoms": ["Mn 0.00 0.00 0.00", "W 2.00 -1.16 0.00", "W -2.00 -1.15 0.00", "W 0.00 2.31 0.00", "Se 0.00 -1.93 1.61", "Se 0.00 -1.93 -1.61", "Se 1.67 0.97 1.61", "Se 1.67 0.97 -1.61", "Se -1.67 0.97 -1.61", "Se -1.67 0.97 1.61", "W 0.00 -3.86 0.00", "W 3.35 1.93 0.00", "W -3.35 1.93 0.00"], "next_states_found": [{"higher_by_eV": {"HSE06": 0.46}, "net_spin_μB": 2, "structure": "One Mn lies 1.45 Å from the sheet's middle plane, in a hollow, with 3 Se at 2.26 Å and 3 W at 2.54 Å. The sheet bends by 0.2 Å across the cell. Its moments are opposed (a broken-symmetry state), so this isn't a true gap between multiplets."}]}, {"charge": 0, "method": "HSE06", "net_spin_μB": 3, "structure": "One Mn lies 1.26 Å from the sheet's middle plane, in a hollow, with 3 Se at 2.28 Å and 3 W at 2.45 Å. The sheet bends by 0.2 Å across the cell.", "largest_moments_μB": ["Mn 3.04", "W -0.17", "W -0.17", "W -0.17", "Se 0.09", "Se 0.09", "Se 0.09"], "Bader_charges_e": ["Mn +0.48"], "one_electron_levels_in_the_gap_eV": {"HSE06": ["0.20: up, filled, 60% on W, 31% on Se, 9% on Mn", "1.91 (×2): up, empty, 69% on W, 29% on Se", "1.92 (×2): down, empty, 69% on W, 28% on Se"], "r²SCAN+rVV10 with spin–orbit coupling": ["0.55: filled", "1.24: empty", "1.30 (×2): empty"]}, "nearest_atoms": ["Mn 0.00 0.00 -1.47", "Se 1.92 1.11 -1.99", "Se -1.92 1.11 -1.99", "Se 0.00 -2.22 -2.00", "W 1.86 -1.08 -0.30", "W 0.00 2.15 -0.30", "W -1.86 -1.08 -0.30", "Se 1.60 0.92 1.29", "Se 0.00 -1.84 1.29", "Se -1.60 0.92 1.29"], "next_states_found": [{"higher_by_eV": {"HSE06": 0.04}, "net_spin_μB": 3, "structure": "One Mn lies 0.40 Å from the sheet's middle plane, in a hollow, with 3 W at 2.32 Å and 6 Se at 2.39 (×3) and 2.71 (×3) Å."}, {"higher_by_eV": {"HSE06": 0.07}, "net_spin_μB": 3, "structure": "One Mn lies in the sheet's middle plane, in a hollow, with 3 W at 2.30 Å and 6 Se at 2.52 Å."}]}, {"charge": -1, "method": "HSE06", "net_spin_μB": 2, "structure": "One Mn lies 1.01 Å from the sheet's middle plane, in a hollow, with 4 Se at 2.31 (×2), 2.40 and 2.85 Å and 3 W at 2.34, 2.44 and 2.57 Å. Of the host's atoms, these have drawn apart: Se–W from 2.52 to 3.60 Å. The sheet bends by 0.2 Å across the cell.", "largest_moments_μB": ["Mn 3.07", "W -0.80", "W -0.22", "W -0.20", "Se 0.06"], "Bader_charges_e": ["Mn +0.58"], "one_electron_levels_in_the_gap_eV": {"HSE06": ["0.52: up, filled, 58% on W, 35% on Se, 7% on Mn", "1.92: up, empty, 65% on W, 31% on Se", "0.14: down, filled, 66% on W, 31% on Se", "0.71: down, filled, 55% on W, 36% on Se, 10% on Mn"], "r²SCAN+rVV10 with spin–orbit coupling": ["0.11: filled", "0.31: filled", "0.47: filled", "1.33: empty"]}, "charge_correction_eV": 0.74, "nearest_atoms": ["Mn 0.00 0.00 -1.19", "Se 1.41 1.51 -2.22", "Se -0.33 -2.20 -1.85", "W 1.52 -1.36 -0.05", "Se -2.06 1.01 -1.91", "W -0.31 2.26 -0.32", "W -2.12 -1.09 -0.23", "Se 1.28 0.88 1.19", "Se -1.85 0.95 1.31", "Se -0.38 -1.94 1.50", "W 3.01 1.96 -0.25", "Se 3.10 -2.08 -1.78"], "next_states_found": [{"higher_by_eV": {"HSE06": 0.32}, "net_spin_μB": 4, "structure": "One Mn lies 1.08 Å from the sheet's middle plane, in a hollow, with 3 Se at 2.29 Å and 3 W at 2.44 Å. The sheet bends by 0.2 Å across the cell."}, {"higher_by_eV": {"HSE06": 0.33}, "net_spin_μB": 4, "structure": "One Mn lies 0.58 Å from the sheet's middle plane, in a hollow, with 6 Se at 2.35 (×3), 2.79 and 2.81 (×2) Å and 3 W at 2.37 Å."}]}], "lowest_neutral_shapes_of_the_search": [{"method": "r²SCAN+rVV10, roughly, in the small cell", "above_the_lowest_eV": 0.0, "net_spin_μB": 3, "structure": "One Mn lies 0.18 Å from the sheet's middle plane, in a hollow, with 3 W at 2.31 Å and 6 Se at 2.44 (×3) and 2.60 (×3) Å. Of the host's atoms, these have drawn together: W–W from 3.30 to 2.95 Å (×2)."}, {"method": "r²SCAN+rVV10, roughly, in the small cell", "above_the_lowest_eV": 0.14, "net_spin_μB": 3, "structure": "One Mn lies 1.23 Å from the sheet's middle plane, in a hollow, with 3 Se at 2.26 Å and 3 W at 2.44 Å."}, {"method": "r²SCAN+rVV10, roughly, in the small cell", "above_the_lowest_eV": 0.21, "net_spin_μB": 3, "structure": "One Mn lies 1.47 Å from the sheet's middle plane, in a hollow, with 3 Se at 2.22, 2.30 and 2.33 Å and 3 W at 2.40, 2.51 and 2.70 Å. Of the host's atoms, these have drawn apart: Se–W from 2.53 to 3.49 Å."}, {"method": "r²SCAN+rVV10, roughly, in the small cell", "above_the_lowest_eV": 0.92, "net_spin_μB": 3, "structure": "One W lies 0.57 Å along the normal and 1.02 Å sideways from a site of W, with 1 Mn at 2.33 Å, 7 Se at 2.44 (×2), 2.73 (×2), 2.74, 2.96 and 3.38 Å and 4 W at 2.70 (×2), 3.57 and 3.59 Å. From it, that site's other neighbours are 1 Se at 4.57 Å. One Mn lies 0.96 Å along the normal and 0.67 Å sideways from a site of W, with 4 Se at 2.25, 2.41, 2.43 and 2.51 Å and 4 W at 2.33, 2.84, 2.86 and 3.57 Å. The sheet bends by 0.2 Å across the cell."}], "the_same_neutral_atoms_as_another_defect": {"lower_by_eV": {"HSE06": 1.71, "r²SCAN+rVV10": 0.61}, "method": "HSE06", "net_spin_μB": 5, "structure": "One Mn lies 2.76 Å beyond the sheet's outer plane of atoms, in line with a site of W along the normal, with 3 Se at 3.34 Å."}, "run_times": ["r²SCAN+rVV10 single point in our DFT code (48 atoms): 18 s on 4 vCPUs (AMD EPYC).", "r²SCAN+rVV10 rough relaxations of the search, up to eight in turn, in our DFT code, 25 runs (49 atoms): 113 to 2,656 s each on 4 vCPUs (AMD EPYC, Intel Xeon).", "relaxations with a learned potential, and not DFT (49 atoms): 26 s on one shared H100.", "relaxations with the learned potential PET-MAD, and not DFT (49 atoms): 68 s on 16 vCPUs (Intel Xeon).", "r²SCAN+rVV10 single point in our DFT code, 7 runs (108 to 109 atoms): 36 to 223 s each on 16 vCPUs (AMD EPYC, Intel Xeon).", "r²SCAN+rVV10 relaxation in our DFT code, 17 runs (109 atoms): 126 to 1,150 s each on 16 vCPUs (AMD EPYC, Intel Xeon, Intel Xeon 6975P-C, Intel Xeon Platinum 8488C).", "HSE06 single point in our DFT code (108 atoms): 14 s on one H200.", "HSE06 relaxation in our DFT code, 18 runs (109 atoms): 346 to 2,219 s each on 16 vCPUs (AMD EPYC, AMD EPYC 9755, Intel Xeon).", "r²SCAN+rVV10 search for a lower electronic state in our DFT code, 8 runs (109 atoms): 265 to 2,152 s each on 16 vCPUs (AMD EPYC, AMD EPYC 9755, Intel Xeon).", "HSE06 search for a lower electronic state in our DFT code (109 atoms): 1,528 s on 16 vCPUs (AMD EPYC).", "HSE06 search for a lower electronic state in our DFT code, 6 runs (109 atoms): 946 to 3,956 s each on 32 vCPUs (AMD EPYC, AMD EPYC 9755, Intel Xeon).", "screened hybrid single point in our DFT code (108 atoms): 24 s on one H100.", "screened hybrid single point with a search for a lower electronic state in our DFT code, 5 runs (109 atoms): 2,982 to 11,861 s each on 32 vCPUs (AMD EPYC, Intel Xeon).", "rev-vdW-DF2 single point in our DFT code (108 atoms): 27 s on 16 vCPUs (AMD EPYC).", "rev-vdW-DF2 relaxation with a search for a lower electronic state in our DFT code, 5 runs (109 atoms): 135 to 824 s each on 16 vCPUs (AMD EPYC, Intel Xeon).", "r²SCAN+rVV10 spin–orbit single point in our DFT code (108 atoms): 14 s on one H100.", "r²SCAN+rVV10 spin–orbit single point with a search for a lower electronic state in our DFT code, 5 runs (109 atoms): 646 to 878 s each on 32 vCPUs (AMD EPYC, Intel Xeon)."]}